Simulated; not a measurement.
{"material": "amorphous SiO₂/largely crystalline HfO₂ with an oxide layer of 75% Ce and 25% Dy", "family": "dipole layers between amorphous silica and largely crystalline hafnia", "design": {"dopant": "Ce", "codopant": "Dy", "share": 25}, "added_cations_1e14_per_cm2": {"Ce": 5.44, "Dy": 1.81}, "method": "Learned potentials made this structure. NEP89 quenched the two films, and PET-MAD relaxed them, and then, with every mass set to 25 u, melted the middle of the stack at 5000 K, held it at 3200 K for 4.5 ps, cooled it to 1400 K in 9 ps and then to 100 K, and relaxed it. r²SCAN in our DFT code at 500 eV (PAW, Γ point, dipole correction) then relaxed it for up to 12 steps, towards 0.12 eV/Å. Atoms tagged 0 stayed where the potentials put them, and those tagged 2 moved as one body. The undoped stacks' and crystalline oxides' values were calculated beforehand in our DFT code, with the same PAW files. A threshold shift is the vacuum step of a blank, which is the same stack with a layer of HfO₂, less this stack's. The learned potential is poor for open 4f shells, so it melted Y in place of Dy, and only the DFT relaxation tells the two apart. There Dy is trivalent, with its 4f electrons held in the core, so their levels are left out of the gap.", "check_against_measurements": "This method missed its check: for six elements, differences between mean shifts were 0.32 V off, where 0.25 was allowed and predicting no change gives 0.44. That supports a large change's direction, and not its size. The other quantities are unchecked. No measured shift was compared for Ce. Measured with Dy alone, in other stacks: about −0.25 V from a 1 nm cap, of which an unknown share reached the interface (Van Elshocht et al., Journal of Vacuum Science and Technology B 27, 209, 2009).", "limits": "There is no silicon channel, gate metal or fixed charge, and the layer was put at the interface by hand. The potentials have no explicit long-range electrostatics. PET-MAD's energies favour large dipoles more than r²SCAN's do, so it probably exaggerates differences between layers. The slab's free faces can set its gap. The melt's height is fixed by an assumed volume for each oxide, which the added thickness mostly repeats.", "note": "This is one small glass. Its step scatters from glass to glass by 0.6 to 1.2 V, depending on the layer, so only the mean of many is a prediction. A state's shares are as our DFT code divides it among the atoms, and another division would give other shares.", "caution": "Some of these results are doubtful; see the notes after them.", "zero_of_the_shifts": "The blank only adds HfO₂ to HfO₂, which should shift nothing, yet its vacuum step lies 0.26 ± 0.05 V from that of the stack with no layer, for an unknown cause. So the zero of these shifts is unsure by about that much, and those from the blank were mostly more negative than the measured ones.", "threshold_shift_of_all_cells_V": {"mean": -0.391, "standard_error": 0.057, "cells": 126, "mean_from_the_stack_with_no_layer": -0.13}, "r2SCAN": {"vacuum_step_hafnia_less_silica_eV": -1.247, "slab_gap_eV": 1.418, "highest_filled_state_shares": {"O": 0.94, "Si": 0.03, "Hf": 0.0, "Dy": 0.0, "Ce": 0.03}, "lowest_empty_state_shares": {"O": 0.05, "Si": 0.0, "Hf": 0.0, "Dy": 0.0, "Ce": 0.95}, "threshold_shift_V": -0.273, "largest_force_left_eV_per_angstrom": 0.043, "dopants": {"Ce": {"effective_coordination_number": 4.96, "oxygen_bond_angstrom": 2.248, "share_of_its_oxygens_on_Si": 0.44, "share_of_its_oxygens_on_Hf": 0.67}, "Dy": {"effective_coordination_number": 5.45, "oxygen_bond_angstrom": 2.274, "share_of_its_oxygens_on_Si": 0.0, "share_of_its_oxygens_on_Hf": 0.82}}, "Si_O_Si_bridges": 41, "oxygens_on_one_Si": 14, "O_O_bonds": 0}, "structure_from_the_learned_potentials": {"cell_angstrom": [10.5, 10.5, 30.0], "elements": "O Si O Si O O O Si O O Si Si O O Si Si O Si O Si O O O O O O Si O O Si Si O Si O O O O O O O O O Si O Si Si Si Si O O O O O O O O Si Si O O O O Si Si O O Si O O O O Si O O Hf O Hf O O O O O O O Hf Hf O Hf O O O O O O O O O O O Hf O Hf O O O Hf Hf O Hf O Hf O O O O Hf O O O O O Hf Hf Hf O Hf O Hf O O O O O Hf Hf O Hf Hf Hf O Hf O Hf O Dy O O O O O O O O Ce Dy O Ce Ce O O O O O Ce O Ce Ce", "tags": "10011010111001110001011000111001110010000001100101111000100010110011111012112111111111122212211122222221211122212221212122211111222121122221112211111111111111111111111", "positions_angstrom": [[8.695, 1.647, 11.154], [8.084, 5.656, 6.869], [2.458, 1.23, 8.066], [2.136, 0.003, 13.606], [4.034, 6.1, 10.153], [4.621, 7.228, 5.774], [2.54, 2.812, 10.164], [8.967, 0.831, 7.454], [8.307, 0.253, 13.205], [5.831, 5.479, 11.709], [1.977, 1.917, 11.439], [7.81, 8.662, 7.071], [7.625, 8.585, 8.704], [8.774, 6.39, 11.284], [2.264, 7.474, 12.456], [6.513, 9.084, 9.808], [8.011, 5.58, 8.498], [2.859, 3.557, 6.036], [8.404, 7.239, 6.542], [4.585, 2.828, 14.769], [5.014, 1.647, 7.512], [5.642, 8.839, 13.94], [9.952, 4.47, 13.593], [6.356, 9.006, 6.439], [0.539, 3.223, 8.234], [4.599, 8.04, 8.238], [7.736, 2.93, 10.749], [8.779, 4.025, 10.164], [10.358, 3.375, 18.228], [5.016, 5.669, 6.188], [3.93, 6.607, 8.664], [8.665, 1.642, 15.401], [1.226, 7.388, 9.47], [2.834, 10.435, 15.064], [9.648, 1.973, 6.505], [4.716, 5.544, 7.766], [9.692, 9.696, 11.091], [10.43, 6.488, 9.222], [6.643, 5.344, 6.104], [5.637, 10.237, 9.028], [2.336, 6.854, 8.422], [2.965, 3.714, 7.648], [6.07, 1.26, 8.659], [7.312, 3.449, 12.276], [2.217, 6.392, 16.033], [10.417, 3.417, 6.715], [4.815, 8.59, 6.708], [8.451, 0.08, 11.621], [9.85, 0.458, 8.748], [1.321, 6.308, 13.059], [0.969, 0.832, 16.867], [1.578, 8.746, 18.386], [1.891, 7.387, 10.909], [3.967, 4.629, 5.442], [7.546, 1.38, 8.012], [0.984, 8.976, 9.314], [4.927, 6.726, 11.319], [3.644, 0.997, 6.924], [3.87, 9.921, 6.493], [9.304, 4.615, 6.485], [2.865, 0.943, 12.424], [1.226, 3.705, 5.733], [9.006, 5.692, 9.854], [6.408, 4.641, 12.954], [8.76, 9.914, 6.666], [3.258, 1.998, 5.677], [0.183, 10.231, 9.911], [5.75, 7.945, 10.655], [6.402, 2.338, 9.927], [2.96, 2.88, 14.579], [1.038, 0.875, 10.634], [2.073, 2.758, 8.6], [6.744, 3.368, 18.447], [3.342, 9.081, 22.737], [6.873, 3.708, 20.359], [2.014, 5.31, 17.257], [1.59, 7.967, 23.022], [0.976, 4.854, 20.406], [2.495, 10.201, 20.365], [1.917, 2.616, 20.846], [3.508, 3.556, 18.863], [8.762, 7.912, 20.881], [5.363, 0.412, 19.793], [1.267, 3.032, 12.4], [3.633, 1.285, 20.075], [3.038, 4.618, 20.497], [0.67, 3.59, 15.581], [10.34, 0.054, 24.125], [8.589, 4.152, 24.551], [5.088, 4.151, 24.558], [5.208, 3.948, 13.782], [8.592, 1.346, 24.5], [1.592, 9.406, 24.549], [3.221, 6.274, 19.559], [8.261, 5.362, 20.416], [5.386, 1.442, 14.604], [10.339, 9.082, 22.736], [8.588, 9.404, 24.551], [5.089, 6.594, 24.501], [3.341, 5.301, 24.127], [10.337, 1.304, 22.54], [3.342, 0.051, 24.128], [1.587, 6.596, 24.494], [8.607, 2.798, 20.899], [1.586, 1.347, 24.497], [10.105, 6.346, 20.421], [10.49, 2.901, 20.18], [3.26, 1.028, 18.002], [6.84, 0.052, 24.127], [3.342, 3.832, 22.736], [8.588, 2.716, 23.025], [9.402, 9.561, 17.949], [6.836, 3.833, 22.738], [3.342, 1.305, 22.545], [5.09, 9.403, 24.554], [10.369, 5.117, 17.017], [6.834, 6.555, 22.545], [3.906, 7.143, 12.54], [6.837, 9.083, 22.735], [1.276, 7.777, 20.846], [10.339, 6.554, 22.541], [8.588, 7.967, 23.025], [6.838, 5.301, 24.129], [3.137, 8.244, 19.84], [4.97, 2.982, 20.933], [5.997, 9.727, 18.324], [0.64, 6.464, 15.575], [2.536, 9.794, 16.999], [1.592, 4.154, 24.551], [3.341, 6.555, 22.543], [5.093, 1.346, 24.503], [2.02, 8.948, 13.064], [8.591, 6.593, 24.495], [1.565, 4.43, 13.899], [5.177, 4.438, 17.885], [10.341, 3.83, 22.736], [5.09, 7.965, 23.026], [1.591, 2.716, 23.024], [10.341, 5.302, 24.124], [7.063, 8.113, 18.819], [6.814, 6.987, 20.414], [5.514, 6.006, 16.775], [5.089, 2.715, 23.028], [6.838, 1.307, 22.543], [0.166, 9.516, 19.868], [4.618, 3.242, 16.368], [7.045, 5.759, 13.924], [6.352, 8.67, 16.381], [9.966, 6.569, 18.44], [0.641, 0.673, 13.744], [10.237, 1.07, 19.524], [7.05, 0.5, 17.215], [8.662, 8.167, 14.777], [9.284, 1.087, 17.444], [8.44, 7.738, 16.992], [7.13, 9.969, 10.995], [6.804, 10.364, 14.9], [9.223, 6.51, 13.731], [5.719, 5.354, 19.824], [3.067, 5.595, 14.883], [5.066, 7.969, 20.848], [8.747, 5.726, 16.154], [2.96, 7.829, 16.123], [9.677, 2.177, 13.686], [4.125, 9.025, 18.172], [5.172, 7.198, 15.08], [2.251, 2.66, 16.873]]}, "structure_after_r2SCAN": {"cell_angstrom": [10.5, 10.5, 30.0], "elements": "O Si O Si O O O Si O O Si Si O O Si Si O Si O Si O O O O O O Si O O Si Si O Si O O O O O O O O O Si O Si Si Si Si O O O O O O O O Si Si O O O O Si Si O O Si O O O O Si O O Hf O Hf O O O O O O O Hf Hf O Hf O O O O O O O O O O O Hf O Hf O O O Hf Hf O Hf O Hf O O O O Hf O O O O O Hf Hf Hf O Hf O Hf O O O O O Hf Hf O Hf Hf Hf O Hf O Hf O Dy O O O O O O O O Ce Dy O Ce Ce O O O O O Ce O Ce Ce", "tags": "10011010111001110001011000111001110010000001100101111000100010110011111012112111111111122212211122222221211122212221212122211111222121122221112211111111111111111111111", "positions_angstrom": [[8.726, 1.61, 11.111], [8.084, 5.656, 6.869], [2.458, 1.23, 8.066], [2.261, -0.08, 13.583], [4.064, 6.08, 10.148], [4.621, 7.228, 5.774], [2.581, 2.762, 10.154], [8.967, 0.831, 7.454], [8.412, 0.205, 13.177], [5.884, 5.479, 11.721], [2.058, 1.823, 11.411], [7.81, 8.662, 7.071], [7.625, 8.585, 8.704], [8.825, 6.284, 11.295], [2.322, 7.41, 12.434], [6.516, 9.089, 9.799], [8.011, 5.58, 8.498], [2.859, 3.557, 6.036], [8.404, 7.239, 6.542], [4.769, 2.7, 14.685], [5.014, 1.647, 7.512], [5.849, 8.681, 13.88], [10.09, 4.356, 13.583], [6.356, 9.006, 6.439], [0.539, 3.223, 8.234], [4.599, 8.04, 8.238], [7.79, 2.9, 10.693], [8.838, 3.974, 10.082], [10.52, 3.219, 18.155], [5.016, 5.669, 6.188], [3.93, 6.607, 8.664], [8.868, 1.541, 15.394], [1.227, 7.391, 9.464], [3.011, 10.338, 15.02], [9.648, 1.973, 6.505], [4.716, 5.544, 7.766], [9.685, 9.651, 11.055], [10.43, 6.488, 9.222], [6.643, 5.344, 6.104], [5.637, 10.237, 9.028], [2.336, 6.854, 8.422], [2.965, 3.714, 7.648], [6.07, 1.26, 8.659], [7.414, 3.439, 12.215], [2.389, 6.261, 15.978], [10.417, 3.417, 6.715], [4.815, 8.59, 6.708], [8.467, 0.057, 11.587], [9.85, 0.458, 8.748], [1.434, 6.199, 13.022], [1.178, 0.68, 16.803], [1.765, 8.556, 18.31], [1.9, 7.378, 10.908], [3.967, 4.629, 5.442], [7.546, 1.38, 8.012], [0.984, 8.976, 9.314], [4.971, 6.709, 11.298], [3.644, 0.997, 6.924], [3.87, 9.921, 6.493], [9.304, 4.615, 6.485], [2.966, 0.818, 12.349], [1.226, 3.705, 5.733], [9.038, 5.652, 9.828], [6.517, 4.605, 12.906], [8.76, 9.914, 6.666], [3.258, 1.998, 5.677], [0.179, 10.218, 9.897], [5.786, 7.923, 10.636], [6.418, 2.332, 9.928], [3.138, 2.746, 14.49], [1.038, 0.842, 10.651], [2.073, 2.758, 8.6], [6.962, 3.143, 18.362], [3.578, 8.843, 22.637], [7.109, 3.481, 20.272], [2.177, 5.176, 17.19], [1.825, 7.728, 22.922], [1.22, 4.662, 20.305], [2.698, 9.979, 20.287], [2.155, 2.41, 20.747], [3.711, 3.388, 18.749], [8.996, 7.701, 20.791], [5.57, 0.179, 19.76], [1.374, 2.928, 12.398], [3.839, 1.06, 20.023], [3.274, 4.402, 20.413], [0.857, 3.462, 15.522], [10.576, -0.184, 24.025], [8.824, 3.913, 24.451], [5.323, 3.912, 24.458], [5.349, 3.894, 13.757], [8.827, 1.107, 24.4], [1.828, 9.167, 24.449], [3.47, 6.063, 19.467], [8.512, 5.137, 20.333], [5.593, 1.34, 14.47], [10.575, 8.843, 22.636], [8.824, 9.165, 24.451], [5.325, 6.356, 24.401], [3.577, 5.063, 24.027], [10.572, 1.066, 22.44], [3.578, -0.188, 24.028], [1.822, 6.357, 24.394], [8.829, 2.552, 20.791], [1.821, 1.108, 24.397], [10.34, 6.148, 20.326], [10.717, 2.73, 20.103], [3.468, 0.834, 17.944], [7.076, -0.186, 24.027], [3.578, 3.593, 22.636], [8.824, 2.477, 22.925], [9.615, 9.398, 17.918], [7.072, 3.594, 22.638], [3.577, 1.066, 22.445], [5.326, 9.164, 24.454], [10.56, 4.966, 16.954], [7.07, 6.317, 22.445], [3.957, 7.116, 12.519], [7.073, 8.845, 22.635], [1.518, 7.555, 20.753], [10.575, 6.315, 22.441], [8.824, 7.728, 22.925], [7.074, 5.062, 24.029], [3.375, 8.018, 19.777], [5.188, 2.771, 20.828], [6.194, 9.51, 18.285], [0.813, 6.372, 15.53], [2.73, 9.604, 16.96], [1.828, 3.915, 24.451], [3.577, 6.316, 22.443], [5.329, 1.107, 24.403], [2.06, 8.865, 13.078], [8.827, 6.354, 24.395], [1.724, 4.327, 13.86], [5.4, 4.238, 17.82], [10.576, 3.591, 22.636], [5.325, 7.726, 22.926], [1.827, 2.477, 22.924], [10.576, 5.063, 24.024], [7.277, 7.902, 18.743], [7.052, 6.757, 20.33], [5.756, 5.811, 16.726], [5.324, 2.476, 22.928], [7.074, 1.068, 22.443], [0.393, 9.333, 19.826], [4.799, 3.066, 16.292], [7.195, 5.681, 13.891], [6.45, 8.507, 16.336], [10.147, 6.405, 18.356], [0.785, 0.605, 13.75], [10.56, 0.91, 19.423], [7.277, 0.27, 17.171], [8.756, 8.104, 14.779], [9.478, 0.93, 17.41], [8.643, 7.591, 16.949], [7.124, 9.97, 11.002], [6.972, 10.188, 14.854], [9.351, 6.412, 13.691], [5.962, 5.132, 19.738], [3.223, 5.454, 14.826], [5.305, 7.746, 20.752], [8.947, 5.594, 16.056], [3.169, 7.68, 16.05], [9.804, 2.11, 13.646], [4.322, 8.826, 18.11], [5.36, 7.03, 15.042], [2.451, 2.446, 16.768]]}, "notes_on_the_results": {"known_limit": "Where our DFT code holds a lanthanide's 4f shell in the core, it uses pslibrary's PAW files with an added f projector. That projector was set by agreement with VASP, so a repeat in VASP isn't wholly independent. "}, "run_times": ["melt and quench of 2 cells with the learned potential PET-MAD, 64 runs (167 atoms): 2,269 to 6,037 s each on 4 vCPUs (AMD EPYC, Intel Xeon).", "r²SCAN relaxation in our DFT code, 127 runs (167 atoms): 453 to 4,989 s each on 16 vCPUs (AMD EPYC, Intel Xeon).", "HSE06 single point in our DFT code, 4 runs (167 atoms): 740 to 1,771 s each on 16 vCPUs (Intel Xeon).", "r²SCAN relaxation in our DFT code, with no result as it passed its time limit: 21,604 s on 16 vCPUs (Intel Xeon)."]}